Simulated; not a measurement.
{"formula": "Tl2PbCrCl6", "space_group": "P-1", "property": "electric field gradients and quadrupole couplings", "method": {"name": "r²SCAN+U+rVV10 (U = 1 eV on Cr)", "program": "dft", "known_error": "In our tests on 74 crystals, none a known magnet or with a U, 83 quadrupole couplings lay typically 10% from the measured ones, but small ones can be far off, and in four salts with nearly degenerate d orbitals Fe's Mössbauer splittings were mostly 1.6 to 3 times too large."}, "notes": ["The gradients are for atoms at rest. Vzz is the tensor's principal value of largest size. A coupling is the size of eQVzz/h, for the isotope's tabulated quadrupole moment Q (Stone, IAEA, INDC(NDS)-0833, 2021). A site's number counts its element's sites in the structure's order.", "Spin–orbit coupling is left out, which can move the gradients at and beside Tl and Pb. In our tests it moved some heavy elements' by next to nothing, and Bi's in Bi₂Se₃ by over half.", "We haven't compared a gradient at Tl and Pb with measurement, so the known error doesn't cover it.", "The gradients are those of the magnetic state, whose order, uneven filling of the orbitals or slight distortion can give a site a gradient or an asymmetry that the structure's symmetry forbids. Where it makes a site's atoms differ, the largest is given. An NQR line leaves out the hyperfine field of that order, which would split it.", "The remaining notes are on the crystal's structure and ground state.", "In our tests on five chlorides and bromides, the gap in r²SCAN with a U was up to 1.5 eV too narrow.", "r²SCAN+U+rVV10 can choose the wrong magnetic order, or give one to a crystal that really has none."], "caution": "Some of these results are doubtful; see the notes after them.", "structure": {"cell": {"a": 7.145, "b": 7.08, "c": 7.422, "alpha": 62.77, "beta": 60.94, "gamma": 89.56}, "sites": [["Tl", "2i", 0.2355, 0.7337, 0.5004], ["Pb", "1a", 0, 0, 0], ["Cr", "1e", 0.5, 0.5, 0], ["Cl", "2i", 0.2098, 0.3533, 0.9843], ["Cl", "2i", 0.2171, 0.2817, 0.4922], ["Cl", "2i", 0.3655, 0.8185, 0.9626]], "relaxed_in": "r²SCAN+U+rVV10 (U = 1 eV on Cr)", "starting_structure": "a calculated one from the Alexandria database"}, "values": {"sites": {"Tl": {"Vzz_1e21_V_per_m2": 2.73, "asymmetry": 0.95}, "Pb": {"Vzz_1e21_V_per_m2": -11.3, "asymmetry": 0.17}, "Cr": {"Vzz_1e21_V_per_m2": -6.92, "asymmetry": 0.04, "isotope": "53Cr", "quadrupole_coupling_size_MHz": 25.1, "highest_NQR_line_MHz": 12.6}, "Cl1": {"Vzz_1e21_V_per_m2": 9.09, "asymmetry": 0.21, "Vzz_axis": "towards a neighbouring Cr", "isotope": "35Cl", "quadrupole_coupling_size_MHz": 18.0, "highest_NQR_line_MHz": 9.05}, "Cl2": {"Vzz_1e21_V_per_m2": 4.98, "asymmetry": 0.04, "Vzz_axis": "along its bonds to Cr and Pb", "isotope": "35Cl", "quadrupole_coupling_size_MHz": 9.84, "highest_NQR_line_MHz": 4.92}, "Cl3": {"Vzz_1e21_V_per_m2": 9.07, "asymmetry": 0.21, "Vzz_axis": "towards a neighbouring Cr", "isotope": "35Cl", "quadrupole_coupling_size_MHz": 17.9, "highest_NQR_line_MHz": 9.02}}}, "ground_state": {"method": "r²SCAN+U+rVV10", "program": "dft", "energy_above_hull_meV_per_atom": 47, "magnetic_order": "antiferromagnetic"}, "notes_on_the_results": {"notes": ["By Löwdin's projections, Cl1's p orbital along the axis of Vzz holds 1.73 electrons, and the two across it 1.88 each on average; Cl2's p orbital along the axis of Vzz holds 1.78 electrons, and the two across it 1.86 each on average; Cl3's p orbital along the axis of Vzz holds 1.73 electrons, and the two across it 1.88 each on average. These counts move charge from anions to cations, so they compare only between sites with like neighbours, and to about 0.03 electron. In our tests an imbalance of under 0.2 electron followed the gradient poorly.", "Where the asymmetry is near 1, Vzz's sign and axis say little.", "The remaining notes are on the crystal's structure and ground state.", "The electrons with a U may settle in several states, and this is the lowest that a search found in this cell."]}, "run_times": {"this_property": ["r²SCAN+U+rVV10 single point with electric field gradients (20 atoms, 90 k-points, spin-polarised): 63 s on 16 vCPUs (Intel Xeon).", "r²SCAN+U+rVV10 single point (20 atoms, 90 k-points, spin-polarised): 1.7 min on 16 vCPUs (Intel Xeon).", "Together these used 44 vCPU-minutes."]}}